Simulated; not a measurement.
{"formula": "Ag2Te4O11", "space_group": "P-1", "property": "band gap", "method": {"name": "HSE06, without phonons or spin–orbit coupling, but for the values that name the coupling", "program": "dft", "known_error": "In our tests on 80 compounds of Cu or Ag, HSE06 missed the measured gap by 0.35 eV on average, and was usually too narrow."}, "notes": ["HSE06's band edges were sought on its k-mesh, at points where the ground state's bands lie at or near their edges, and where its own levels pointed to a narrower gap. So a place that symmetry doesn't fix is usually taken from those bands, and is only rough.", "The change that spin–orbit coupling makes to the gap is from HSE06 made self-consistent with it.", "Coordinates of k are in the reciprocal axes of the conventional cell."], "structure": {"cell": {"a": 7.303, "b": 7.401, "c": 9.671, "alpha": 95.39, "beta": 93.33, "gamma": 119.51}, "sites": [["Ag", "2i", 0.0106, 0.3239, 0.1489], ["Ag", "2i", 0.2302, 0.2207, 0.4883], ["Te", "2i", -0.0041, 0.181, 0.8285], ["Te", "2i", 0.2247, 0.7145, 0.4985], ["Te", "2i", 0.4862, 0.6876, 0.8102], ["Te", "2i", 0.4892, 0.1921, 0.8135], ["O", "2i", 0.0592, 0.8013, 0.3625], ["O", "2i", 0.079, 0.4402, 0.3991], ["O", "2i", 0.2048, 0.1067, 0.7412], ["O", "2i", 0.2151, 0.5031, 0.8612], ["O", "2i", 0.2324, 0.1339, 0.235], ["O", "2i", 0.2297, 0.7325, 0.123], ["O", "2i", 0.3866, 0.8908, 0.7995], ["O", "2i", 0.3923, 0.1825, 0.9971], ["O", "2i", 0.3938, 0.5932, 0.6152], ["O", "2i", 0.4109, 0.5079, 0.1687], ["O", "2i", 0.4656, 0.8118, 0.3811]], "relaxed_in": "r²SCAN", "starting_structure": "a calculated one from the Materials Project"}, "values": {"band_gap_eV": 2.81, "gap_type": "indirect", "valence_top_at": "near k = (0.25, 0.33, 0.25)", "conduction_bottom_at": "zone-boundary point k = (0.5, 0, 0)", "least_direct_gap_eV": 2.95, "least_direct_gap_at": "zone-boundary point k = (0.5, 0, 0)", "band_gap_with_spin_orbit_eV": 2.79, "least_direct_gap_with_spin_orbit_eV": 2.93}, "ground_state": {"method": "r²SCAN", "program": "dft", "energy_above_hull_meV_per_atom": 0, "band_gap_eV": 1.86, "band_gap_with_spin_orbit_eV": 1.82, "magnetic_order": "none"}, "run_times": {"this_property": ["HSE06 single point with band energies (34 atoms, 24 k-points, bands at 10 k-points): 36 s on 32 vCPUs (AMD EPYC).", "HSE06 single point with band energies (34 atoms, 12 k-points, bands at 3 k-points): 53 s on 16 vCPUs (AMD EPYC).", "HSE06+SOC single point with band energies (34 atoms, 12 k-points, bands at 3 k-points): 28 min on 8 vCPUs (Intel Xeon).", "Together these used 4.2 vCPU-hours."]}}